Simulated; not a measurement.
{"formula": "Ca2Pd6SiB", "space_group": "R-3m", "property": "Bader charges", "method": {"name": "r²SCAN, with Bader's analysis of the density", "program": "our DFT code", "known_error": "In our tests on over 100 crystals, our DFT code's and VASP's mean charges of an element differed by 0.01 e in the median, and by about 0.3 e at most, in perchlorates, where our DFT code's match a calculation with all the electrons."}, "notes": ["A Bader charge is not an oxidation state: in a salt it's usually smaller, and in an alloy it also counts how the atoms share the space.", "Our own script averages the atoms' charges, and gives any maximum of the density on a bond between two like atoms of a non-metal or metalloid to those atoms.", "Electrons between the atoms, as in an electride, count as an atom's unless the density has a maximum there."], "values": {"mean_charges_e": {"Ca": 1.44, "Pd": -0.57, "Si": 0.41, "B": 0.11}, "mean_basin_volumes_Å3": {"Ca": 13.6, "Pd": 20.7, "Si": 14.2, "B": 6.4}}, "structure": {"cell": {"a": 5.76, "c": 17.983}, "sites": [["Ca", "6c", 0, 0, 0.2802], ["Pd", "18h", 0.1585, 0.8415, 0.1034], ["Si", "3a", 0, 0, 0], ["B", "3b", 0, 0, 0.5]], "relaxed_in": "r²SCAN", "starting_structure": "a calculated one from the Alexandria database"}, "ground_state": {"method": "r²SCAN", "program": "our DFT code", "energy_above_hull_meV_per_atom": 55, "magnetic_order": "none"}, "repeats": [{"of": "Bader's analysis", "report": ["The program critic2 divided VASP's r²SCAN density of our DFT code's structure among the atoms by Bader's method.", "Bader charges, in e, as each element's mean: Ca +1.43, Pd −0.59, Si +0.51 and B +0.15."]}], "run_times": {"this_property": ["Our DFT code, r²SCAN single point with Bader charges (10 atoms, 675 k-points): 61 s on 4 vCPUs (Intel Xeon)."]}}